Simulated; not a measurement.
{"series": "dissociative adsorption, as the crystal changes (reaction: SiH₄(g) → SiH₃* + H*; face: (001)-β2(2×4); cover of the other sites: none; site: a threefold atom at the trench's edge and the dimer atom that it bears)", "what_changes": "the crystal", "about": "These values are gathered from the members' own records, and the series may have further members that aren't given here. A pair of members is compared in the methods that have both. The methods disagree on it if two put it in opposite orders, each by more than any stated margin, and it's otherwise too close to tell if one is within that margin. Signs are counted likewise. A percentage is null where the mean size is within the margin. Agreement between methods doesn't show that they're right.", "quantities": [{"quantity": "the barrier from the lowest earlier minimum on the surface to the saddle, in eV", "methods_and_checks": ["Plane-wave PAW DFT on slabs in the DFT code, with no zero-point terms. A learned potential proposed the structures, r²SCAN+rVV10 converged them, and any other method is a single point on those. This sort of step missed our check against measurements. Against 3 measured activation energies of hydrides' and HCl's sticking on Si(001) and Ge(001), with zero-point terms added and the lowest of our mechanisms for each, r²SCAN+rVV10 was off by 0.33 eV on average (98% of their mean size), and too low in each. On the same structures the error was 0.26 eV (77%) in HSE06-D3(BJ), 0.21 eV (62%) in rev-vdW-DF2, 0.19 eV (57%) in RPBE. An apparent activation energy of sticking is only a rough measure of the saddle's energy from the gas. RPBE has no dispersion term, so can put a state that dispersion binds, as it does a large adsorbed molecule, far too high. The methods' agreement is therefore also counted without it."], "members": [{"member": "GaAs, at a threefold atom at the trench's edge and the dimer atom that it bears (bare Ga and bare As)", "r²SCAN+rVV10": 1.04, "HSE06-D3(BJ)": 1.06, "rev-vdW-DF2": 1.12, "RPBE": 1.06, "ωB97M-V": 1.24}, {"member": "InAs, at a threefold atom at the trench's edge and the dimer atom that it bears (bare In and bare As)", "r²SCAN+rVV10": 1.22, "HSE06-D3(BJ)": 1.26, "rev-vdW-DF2": 1.26, "RPBE": 1.07}], "agreement": {"margin": 0.03, "all methods but RPBE": {"on_each_member's_sign": {"agree": 2, "disagree": 0}, "on_each_pair's_order": {"agree": 1, "disagree": 0}}, "all methods": {"on_each_member's_sign": {"agree": 2, "disagree": 0}, "on_each_pair's_order": {"agree": 0, "disagree": 0, "too_close_to_tell": 1}}, "HSE06-D3(BJ) against r²SCAN+rVV10": {"on_each_member's_sign": {"agree": 2, "disagree": 0}, "on_each_pair's_order": {"agree": 1, "disagree": 0}, "mean_difference": 0.03, "mean_absolute_difference_as_percent_of_the_mean_size": 2.7, "mean_absolute_difference_in_changes_between_members_as_percent_of_their_mean_size": 11.1}, "rev-vdW-DF2 against r²SCAN+rVV10": {"on_each_member's_sign": {"agree": 2, "disagree": 0}, "on_each_pair's_order": {"agree": 1, "disagree": 0}, "mean_difference": 0.06, "mean_absolute_difference_as_percent_of_the_mean_size": 5.3, "mean_absolute_difference_in_changes_between_members_as_percent_of_their_mean_size": 22.2}, "RPBE against r²SCAN+rVV10": {"on_each_member's_sign": {"agree": 2, "disagree": 0}, "on_each_pair's_order": {"agree": 0, "disagree": 0, "too_close_to_tell": 1}, "mean_difference": -0.065, "mean_absolute_difference_as_percent_of_the_mean_size": 7.5, "mean_absolute_difference_in_changes_between_members_as_percent_of_their_mean_size": 94.4}}}, {"quantity": "the largest rise on the whole way from the reactants to the products, any desorption included, in eV", "methods_and_checks": ["Plane-wave PAW DFT on slabs in the DFT code, with no zero-point terms. A learned potential proposed the structures, r²SCAN+rVV10 converged them, and any other method is a single point on those. This sort of step missed our check against measurements. Against 3 measured activation energies of hydrides' and HCl's sticking on Si(001) and Ge(001), with zero-point terms added and the lowest of our mechanisms for each, r²SCAN+rVV10 was off by 0.33 eV on average (98% of their mean size), and too low in each. On the same structures the error was 0.26 eV (77%) in HSE06-D3(BJ), 0.21 eV (62%) in rev-vdW-DF2, 0.19 eV (57%) in RPBE. An apparent activation energy of sticking is only a rough measure of the saddle's energy from the gas. RPBE has no dispersion term, so can put a state that dispersion binds, as it does a large adsorbed molecule, far too high. The methods' agreement is therefore also counted without it."], "members": [{"member": "GaAs, at a threefold atom at the trench's edge and the dimer atom that it bears (bare Ga and bare As)", "r²SCAN+rVV10": 1.04, "HSE06-D3(BJ)": 1.06, "rev-vdW-DF2": 1.12, "RPBE": 1.18, "ωB97M-V": 1.24}, {"member": "InAs, at a threefold atom at the trench's edge and the dimer atom that it bears (bare In and bare As)", "r²SCAN+rVV10": 1.22, "HSE06-D3(BJ)": 1.26, "rev-vdW-DF2": 1.26, "RPBE": 1.28}], "agreement": {"margin": 0.03, "all methods but RPBE": {"on_each_member's_sign": {"agree": 2, "disagree": 0}, "on_each_pair's_order": {"agree": 1, "disagree": 0}}, "all methods": {"on_each_member's_sign": {"agree": 2, "disagree": 0}, "on_each_pair's_order": {"agree": 1, "disagree": 0}}, "HSE06-D3(BJ) against r²SCAN+rVV10": {"on_each_member's_sign": {"agree": 2, "disagree": 0}, "on_each_pair's_order": {"agree": 1, "disagree": 0}, "mean_difference": 0.03, "mean_absolute_difference_as_percent_of_the_mean_size": 2.7, "mean_absolute_difference_in_changes_between_members_as_percent_of_their_mean_size": 11.1}, "rev-vdW-DF2 against r²SCAN+rVV10": {"on_each_member's_sign": {"agree": 2, "disagree": 0}, "on_each_pair's_order": {"agree": 1, "disagree": 0}, "mean_difference": 0.06, "mean_absolute_difference_as_percent_of_the_mean_size": 5.3, "mean_absolute_difference_in_changes_between_members_as_percent_of_their_mean_size": 22.2}, "RPBE against r²SCAN+rVV10": {"on_each_member's_sign": {"agree": 2, "disagree": 0}, "on_each_pair's_order": {"agree": 1, "disagree": 0}, "mean_difference": 0.1, "mean_absolute_difference_as_percent_of_the_mean_size": 8.8, "mean_absolute_difference_in_changes_between_members_as_percent_of_their_mean_size": 44.4}}}, {"quantity": "the saddle's energy from the gas, in eV", "methods_and_checks": ["Plane-wave PAW DFT on slabs in the DFT code, with no zero-point terms. A learned potential proposed the structures, r²SCAN+rVV10 converged them, and any other method is a single point on those. This sort of step missed our check against measurements. Against 3 measured activation energies of hydrides' and HCl's sticking on Si(001) and Ge(001), with zero-point terms added and the lowest of our mechanisms for each, r²SCAN+rVV10 was off by 0.33 eV on average (98% of their mean size), and too low in each. On the same structures the error was 0.26 eV (77%) in HSE06-D3(BJ), 0.21 eV (62%) in rev-vdW-DF2, 0.19 eV (57%) in RPBE. An apparent activation energy of sticking is only a rough measure of the saddle's energy from the gas. RPBE has no dispersion term, so can put a state that dispersion binds, as it does a large adsorbed molecule, far too high. The methods' agreement is therefore also counted without it."], "members": [{"member": "GaAs, at a threefold atom at the trench's edge and the dimer atom that it bears (bare Ga and bare As)", "r²SCAN+rVV10": 0.69, "HSE06-D3(BJ)": 0.6, "rev-vdW-DF2": 0.83, "RPBE": 1.18, "ωB97M-V": 0.85}, {"member": "InAs, at a threefold atom at the trench's edge and the dimer atom that it bears (bare In and bare As)", "r²SCAN+rVV10": 0.86, "HSE06-D3(BJ)": 0.76, "rev-vdW-DF2": 0.97, "RPBE": 1.28}], "agreement": {"margin": 0.03, "all methods but RPBE": {"on_each_member's_sign": {"agree": 2, "disagree": 0}, "on_each_pair's_order": {"agree": 1, "disagree": 0}}, "all methods": {"on_each_member's_sign": {"agree": 2, "disagree": 0}, "on_each_pair's_order": {"agree": 1, "disagree": 0}}, "HSE06-D3(BJ) against r²SCAN+rVV10": {"on_each_member's_sign": {"agree": 2, "disagree": 0}, "on_each_pair's_order": {"agree": 1, "disagree": 0}, "mean_difference": -0.095, "mean_absolute_difference_as_percent_of_the_mean_size": 12.3, "mean_absolute_difference_in_changes_between_members_as_percent_of_their_mean_size": 5.9}, "rev-vdW-DF2 against r²SCAN+rVV10": {"on_each_member's_sign": {"agree": 2, "disagree": 0}, "on_each_pair's_order": {"agree": 1, "disagree": 0}, "mean_difference": 0.125, "mean_absolute_difference_as_percent_of_the_mean_size": 16.1, "mean_absolute_difference_in_changes_between_members_as_percent_of_their_mean_size": 17.6}, "RPBE against r²SCAN+rVV10": {"on_each_member's_sign": {"agree": 2, "disagree": 0}, "on_each_pair's_order": {"agree": 1, "disagree": 0}, "mean_difference": 0.455, "mean_absolute_difference_as_percent_of_the_mean_size": 58.7, "mean_absolute_difference_in_changes_between_members_as_percent_of_their_mean_size": 41.2}}}, {"quantity": "the adsorption energy, in eV", "methods_and_checks": ["Plane-wave PAW DFT on slabs in the DFT code, with no zero-point terms. A learned potential proposed the structures, r²SCAN+rVV10 converged them, and any other method is a single point on those. This sort of step missed our check against measurements. Against 3 measured activation energies of hydrides' and HCl's sticking on Si(001) and Ge(001), with zero-point terms added and the lowest of our mechanisms for each, r²SCAN+rVV10 was off by 0.33 eV on average (98% of their mean size), and too low in each. On the same structures the error was 0.26 eV (77%) in HSE06-D3(BJ), 0.21 eV (62%) in rev-vdW-DF2, 0.19 eV (57%) in RPBE. An apparent activation energy of sticking is only a rough measure of the saddle's energy from the gas. RPBE has no dispersion term, so can put a state that dispersion binds, as it does a large adsorbed molecule, far too high. The methods' agreement is therefore also counted without it."], "members": [{"member": "GaAs, at a threefold atom at the trench's edge and the dimer atom that it bears (bare Ga and bare As)", "r²SCAN+rVV10": -0.34, "HSE06-D3(BJ)": -0.47, "rev-vdW-DF2": -0.29, "RPBE": 0.12, "ωB97M-V": -0.39}, {"member": "InAs, at a threefold atom at the trench's edge and the dimer atom that it bears (bare In and bare As)", "r²SCAN+rVV10": -0.36, "HSE06-D3(BJ)": -0.5, "rev-vdW-DF2": -0.29, "RPBE": 0.21}], "agreement": {"margin": 0.03, "all methods but RPBE": {"on_each_member's_sign": {"agree": 2, "disagree": 0}, "on_each_pair's_order": {"agree": 0, "disagree": 0, "too_close_to_tell": 1}}, "all methods": {"on_each_member's_sign": {"agree": 0, "disagree": 2}, "on_each_pair's_order": {"agree": 0, "disagree": 0, "too_close_to_tell": 1}}, "HSE06-D3(BJ) against r²SCAN+rVV10": {"on_each_member's_sign": {"agree": 2, "disagree": 0}, "on_each_pair's_order": {"agree": 0, "disagree": 0, "too_close_to_tell": 1}, "mean_difference": -0.135, "mean_absolute_difference_as_percent_of_the_mean_size": 38.6, "mean_absolute_difference_in_changes_between_members_as_percent_of_their_mean_size": null}, "rev-vdW-DF2 against r²SCAN+rVV10": {"on_each_member's_sign": {"agree": 2, "disagree": 0}, "on_each_pair's_order": {"agree": 0, "disagree": 0, "too_close_to_tell": 1}, "mean_difference": 0.06, "mean_absolute_difference_as_percent_of_the_mean_size": 17.1, "mean_absolute_difference_in_changes_between_members_as_percent_of_their_mean_size": null}, "RPBE against r²SCAN+rVV10": {"on_each_member's_sign": {"agree": 0, "disagree": 2}, "on_each_pair's_order": {"agree": 0, "disagree": 0, "too_close_to_tell": 1}, "mean_difference": 0.515, "mean_absolute_difference_as_percent_of_the_mean_size": 147.1, "mean_absolute_difference_in_changes_between_members_as_percent_of_their_mean_size": null}}}, {"quantity": "the reaction energy, in eV", "methods_and_checks": ["Plane-wave PAW DFT on slabs in the DFT code, with no zero-point terms. A learned potential proposed the structures, r²SCAN+rVV10 converged them, and any other method is a single point on those. This sort of step missed our check against measurements. Against 3 measured activation energies of hydrides' and HCl's sticking on Si(001) and Ge(001), with zero-point terms added and the lowest of our mechanisms for each, r²SCAN+rVV10 was off by 0.33 eV on average (98% of their mean size), and too low in each. On the same structures the error was 0.26 eV (77%) in HSE06-D3(BJ), 0.21 eV (62%) in rev-vdW-DF2, 0.19 eV (57%) in RPBE. An apparent activation energy of sticking is only a rough measure of the saddle's energy from the gas. RPBE has no dispersion term, so can put a state that dispersion binds, as it does a large adsorbed molecule, far too high. The methods' agreement is therefore also counted without it."], "members": [{"member": "GaAs, at a threefold atom at the trench's edge and the dimer atom that it bears (bare Ga and bare As)", "r²SCAN+rVV10": -0.7, "HSE06-D3(BJ)": -0.86, "rev-vdW-DF2": -0.48, "RPBE": -0.12, "ωB97M-V": -0.77}, {"member": "InAs, at a threefold atom at the trench's edge and the dimer atom that it bears (bare In and bare As)", "r²SCAN+rVV10": -0.44, "HSE06-D3(BJ)": -0.61, "rev-vdW-DF2": -0.24, "RPBE": 0.09}], "agreement": {"margin": 0.03, "all methods but RPBE": {"on_each_member's_sign": {"agree": 2, "disagree": 0}, "on_each_pair's_order": {"agree": 1, "disagree": 0}}, "all methods": {"on_each_member's_sign": {"agree": 1, "disagree": 1}, "on_each_pair's_order": {"agree": 1, "disagree": 0}}, "HSE06-D3(BJ) against r²SCAN+rVV10": {"on_each_member's_sign": {"agree": 2, "disagree": 0}, "on_each_pair's_order": {"agree": 1, "disagree": 0}, "mean_difference": -0.165, "mean_absolute_difference_as_percent_of_the_mean_size": 28.9, "mean_absolute_difference_in_changes_between_members_as_percent_of_their_mean_size": 3.8}, "rev-vdW-DF2 against r²SCAN+rVV10": {"on_each_member's_sign": {"agree": 2, "disagree": 0}, "on_each_pair's_order": {"agree": 1, "disagree": 0}, "mean_difference": 0.21, "mean_absolute_difference_as_percent_of_the_mean_size": 36.8, "mean_absolute_difference_in_changes_between_members_as_percent_of_their_mean_size": 7.7}, "RPBE against r²SCAN+rVV10": {"on_each_member's_sign": {"agree": 1, "disagree": 1}, "on_each_pair's_order": {"agree": 1, "disagree": 0}, "mean_difference": 0.555, "mean_absolute_difference_as_percent_of_the_mean_size": 97.4, "mean_absolute_difference_in_changes_between_members_as_percent_of_their_mean_size": 19.2}}}]}